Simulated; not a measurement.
{"material": "amorphous Al₀.₇Ta₀.₃O₁.₈ on Si", "family": "amorphous insulators on silicon, germanium and other cubic channels", "design": {"channel": "Si", "host": "Al", "guest": "Ta", "share": 0.3, "nitrogen": 0}, "what": "one periodic stack of amorphous Al₀.₇Ta₀.₃O₁.₈ and Si(001), with two interfaces", "formula": "Al31Ta13O95Si88", "method": "A stack is periodic, with two abrupt interfaces on Si(001), and has no native oxide, interlayer, hydrogen or fixed charge. The insulator has just enough extra anions to take the electrons of the faces' cut bonds. The insulator was melted and quenched between the faces by the learned potential PET-MAD, with every mass set to 25 u, under restraints that keep the channel whole, its back bonds free of anions, the anions apart and the film unpolarised. Then r²SCAN relaxed it for up to about eight steps at one k-point, with the channel's inner planes held, and lined up the two sides by the potentials at their atoms. The insulator's edges are medians over 6 cells of the glass alone, which PET-MAD quenched and r²SCAN relaxed. They are from PBE0 with 1/ε∞ of exact exchange, in one snapshot of PET-MAD's zero-point and 300 K vibrations. The channel's edges are HSE06's at r²SCAN's lattice, with the valence edge raised as spin–orbit coupling raises r²SCAN's. The code is our DFT code, but for the channel's lattice and spin–orbit shift and the glass's ε∞, which are VASP's.", "check_against_measurements": {"summary": "This method failed its check, against internal photoemission from one group on 12 channels and photoemission from seven groups on silicon. Between channels, a change in the insulator's conduction edge over the channel's valence edge was 0.68 eV off (root mean square), where 0.5 was allowed and predicting no change gives 0.70. A change of insulator was 0.69 eV off for electrons, against 0.64, and 0.87 for holes, against 0.92. Without silica, both were about twice as far off as predicting no change. Against internal photoemission, the conduction edges of insulators other than silica lay 0.5 eV too low on silicon, on average, and 0.5 eV too high on germanium. Barriers for holes were 0.7 eV too high on average, and Al₂O₃'s and HfO₂'s on silicon 0.9 to 2.3 eV too high. Nine of the alloy channels weren't compared, SiGe among them. The channel's gap, which the barrier for electrons subtracts, is unchecked, as are the density, the permittivity and the bonds.", "properties": {}}, "caveats": ["The potential feels no long-range field, and it sets where the ions near the interface end up, and so the interface's dipole. Melting eight pairs again in r²SCAN moved their mean barriers by up to 0.7 eV, and the standard errors leave that out.", "A stack has a gap if r²SCAN gives it over 0.3 eV at its one k-point. The others are averaged in, and the mean is unsound if they are the majority.", "By our own rule, a cell is partly crystallised if its cations' strongest Bragg peak is over half a perfect crystal's. Glassy ones have 0.15 to 0.4 of it, and some lie between.", "The hybrid's gaps of these glasses can miss those of real films by about 2 eV either way. Silica's is 9.9 eV against a measured 8.9 (Afanas'ev and Stesmans, 2000)."], "why_null": "On silicon, melts by this potential put the conduction edges of Al₂O₃, AlN and ZrO₂ 0.9 to 1.7 eV below those from internal photoemission, so such melts' barriers are left null where the cations are mostly Al or mostly Zr.", "against_photoemission": "This very pair wasn't compared. In the check's Al₂O₃ on Si, the insulator's conduction edge over the channel's valence edge is 1.37 eV below the median of 4 series of measurements (whose values span 0.6 eV), and the barrier for holes is 1.87 eV above the median of 6 series of measurements (whose values span 1.0 eV). This design may miss by another amount.", "this_stack": {"electron_barrier_ev": null, "hole_barrier_ev": null, "r2scan_gap_at_one_k_point_ev": 0.736}, "mean_of_all_stacks": {"electron_barrier_ev": null, "hole_barrier_ev": null, "percent_with_a_gap": 90.0}, "partly_crystallised": false, "strongest_bragg_peak_of_the_cations": 0.233, "mean_atom_of_the_channel_faces": {"bonds_to_insulator_anions": 2.062, "bonds_to_insulator_cations": 0.062, "bonds_along_the_face": 0.0, "share_with_under_four_bonds": 0.0}, "largest_force_left_ev_angstrom": 0.213, "quench_ps": 13.8, "structure_from_learned_potential": {"lattice_angstrom": [[10.88, 0.0, 0.0], [0.0, 10.88, 0.0], [0.0, 0.0, 32.05]], "sites_fractional": [["Si", 0.0215, 0.03, 0.4294], ["Si", 0.2184, 0.2436, 0.4227], ["Si", 0.9767, 0.472, 0.4231], ["Si", 0.2714, 0.7654, 0.4237], ["Si", 0.467, 0.9772, 0.4229], ["Si", 0.7539, 0.2877, 0.4277], ["Si", 0.5046, 0.5343, 0.4262], ["Si", 0.719, 0.733, 0.4346], ["Si", 0.1121, 0.3721, 0.3769], ["Si", 0.3671, 0.1293, 0.3831], ["Si", 0.12, 0.8777, 0.3862], ["Si", 0.3748, 0.6324, 0.3782], ["Si", 0.616, 0.3876, 0.3836], ["Si", 0.8653, 0.1298, 0.3879], ["Si", 0.6217, 0.8722, 0.3851], ["Si", 0.8677, 0.6302, 0.3883], ["Si", 0.9898, 0.2413, 0.3387], ["Si", 0.2458, 0.9993, 0.3406], ["Si", 0.9963, 0.7499, 0.343], ["Si", 0.2479, 0.4994, 0.3391], ["Si", 0.4987, 0.2515, 0.3412], ["Si", 0.7487, 0.9996, 0.3428], ["Si", 0.5041, 0.7531, 0.3382], ["Si", 0.7494, 0.5052, 0.3412], ["Si", 0.125, 0.125, 0.297], ["Si", 0.375, 0.375, 0.297], ["Si", 0.125, 0.625, 0.297], ["Si", 0.375, 0.875, 0.297], ["Si", 0.625, 0.125, 0.297], ["Si", 0.875, 0.375, 0.297], ["Si", 0.625, 0.625, 0.297], ["Si", 0.875, 0.875, 0.297], ["Si", 0.0, 0.0, 0.2546], ["Si", 0.25, 0.25, 0.2546], ["Si", 0.0, 0.5, 0.2546], ["Si", 0.25, 0.75, 0.2546], ["Si", 0.5, 0.0, 0.2546], ["Si", 0.75, 0.25, 0.2546], ["Si", 0.5, 0.5, 0.2546], ["Si", 0.75, 0.75, 0.2546], ["Si", 0.125, 0.375, 0.2122], ["Si", 0.375, 0.125, 0.2122], ["Si", 0.125, 0.875, 0.2122], ["Si", 0.375, 0.625, 0.2122], ["Si", 0.625, 0.375, 0.2122], ["Si", 0.875, 0.125, 0.2122], ["Si", 0.625, 0.875, 0.2122], ["Si", 0.875, 0.625, 0.2122], ["Si", 0.0, 0.25, 0.1697], ["Si", 0.25, 0.0, 0.1697], ["Si", 0.0, 0.75, 0.1697], ["Si", 0.25, 0.5, 0.1697], ["Si", 0.5, 0.25, 0.1697], ["Si", 0.75, 0.0, 0.1697], ["Si", 0.5, 0.75, 0.1697], ["Si", 0.75, 0.5, 0.1697], ["Si", 0.125, 0.125, 0.1273], ["Si", 0.375, 0.375, 0.1273], ["Si", 0.125, 0.625, 0.1273], ["Si", 0.375, 0.875, 0.1273], ["Si", 0.625, 0.125, 0.1273], ["Si", 0.875, 0.375, 0.1273], ["Si", 0.625, 0.625, 0.1273], ["Si", 0.875, 0.875, 0.1273], ["Si", 0.0073, 0.9933, 0.085], ["Si", 0.2555, 0.244, 0.0861], ["Si", 0.004, 0.4969, 0.0835], ["Si", 0.2498, 0.7497, 0.0829], ["Si", 0.501, 0.9986, 0.0835], ["Si", 0.7555, 0.245, 0.0849], ["Si", 0.4983, 0.5007, 0.087], ["Si", 0.7498, 0.7524, 0.0857], ["Si", 0.1341, 0.3654, 0.0428], ["Si", 0.3695, 0.1156, 0.0418], ["Si", 0.1306, 0.877, 0.0385], ["Si", 0.3783, 0.6219, 0.0425], ["Si", 0.6246, 0.3733, 0.0474], ["Si", 0.8897, 0.1228, 0.0429], ["Si", 0.6237, 0.8692, 0.0405], ["Si", 0.8801, 0.6338, 0.0441], ["Si", 0.0434, 0.2142, 0.9995], ["Si", 0.2406, 0.9973, 0.9831], ["Si", 0.9816, 0.7686, 0.996], ["Si", 0.2746, 0.4756, 0.0016], ["Si", 0.4806, 0.2712, 0.0059], ["Si", 0.7745, 0.9824, 0.0051], ["Si", 0.5231, 0.7158, 0.9979], ["Si", 0.732, 0.5195, 0.01], ["Al", 0.3894, 0.8939, 0.8271], ["O", 0.7373, 0.6698, 0.723], ["O", 0.1806, 0.0002, 0.8803], ["O", 0.2479, 0.332, 0.4627], ["O", 0.5288, 0.6853, 0.6727], ["Al", 0.2389, 0.2485, 0.73], ["O", 0.9679, 0.4125, 0.8158], ["O", 0.0254, 0.243, 0.8762], ["Al", 0.862, 0.2334, 0.5983], ["O", 0.6802, 0.8351, 0.9092], ["Al", 0.7999, 0.9142, 0.9265], ["O", 0.6251, 0.7555, 0.7886], ["Al", 0.1627, 0.0615, 0.7999], ["O", 0.8497, 0.8754, 0.7656], ["O", 0.6558, 0.5152, 0.8161], ["O", 0.8223, 0.6917, 0.8384], ["O", 0.6463, 0.2811, 0.6753], ["O", 0.2441, 0.9173, 0.8042], ["O", 0.0285, 0.9006, 0.557], ["O", 0.8691, 0.379, 0.4409], ["Al", 0.6159, 0.1293, 0.493], ["Ta", 0.8785, 0.3857, 0.9259], ["Al", 0.5321, 0.7826, 0.9041], ["Al", 0.0661, 0.3976, 0.8578], ["O", 0.0123, 0.4889, 0.6943], ["O", 0.3675, 0.5298, 0.6181], ["O", 0.1338, 0.1077, 0.9797], ["O", 0.2105, 0.5061, 0.5346], ["O", 0.5501, 0.8425, 0.5322], ["O", 0.4065, 0.8616, 0.7405], ["O", 0.7314, 0.0406, 0.9578], ["O", 0.2787, 0.6179, 0.729], ["O", 0.9755, 0.0168, 0.7102], ["O", 0.3181, 0.3623, 0.763], ["O", 0.5018, 0.5974, 0.7548], ["Ta", 0.8981, 0.0077, 0.5285], ["O", 0.2075, 0.876, 0.9546], ["O", 0.8295, 0.3765, 0.7388], ["Al", 0.1839, 0.1588, 0.8798], ["O", 0.2149, 0.6918, 0.8881], ["Ta", 0.1571, 0.8568, 0.5899], ["O", 0.5251, 0.1168, 0.54], ["O", 0.4376, 0.436, 0.689], ["O", 0.7886, 0.9686, 0.6578], ["O", 0.7287, 0.1347, 0.8313], ["O", 0.8175, 0.5873, 0.6446], ["Al", 0.3933, 0.0322, 0.749], ["O", 0.8845, 0.9964, 0.8893], ["O", 0.5819, 0.3349, 0.7537], ["O", 0.1387, 0.9195, 0.643], ["O", 0.7651, 0.3552, 0.5792], ["Al", 0.4177, 0.1539, 0.9255], ["O", 0.5551, 0.9572, 0.6104], ["O", 0.4234, 0.1578, 0.7157], ["O", 0.7798, 0.9079, 0.5661], ["O", 0.2367, 0.6795, 0.4638], ["O", 0.789, 0.2386, 0.906], ["Ta", 0.9779, 0.4252, 0.7576], ["O", 0.3656, 0.0409, 0.9584], ["O", 0.7595, 0.7845, 0.4805], ["O", 0.1566, 0.4206, 0.6158], ["O", 0.001, 0.0759, 0.8133], ["Al", 0.7036, 0.79, 0.5317], ["O", 0.9837, 0.2842, 0.96], ["O", 0.0672, 0.5064, 0.4618], ["O", 0.5214, 0.0384, 0.4638], ["O", 0.6336, 0.6143, 0.989], ["O", 0.3673, 0.8731, 0.4391], ["Ta", 0.8062, 0.9875, 0.7155], ["Al", 0.7119, 0.5927, 0.8614], ["Al", 0.3826, 0.4966, 0.7366], ["O", 0.0238, 0.4825, 0.9034], ["Al", 0.6253, 0.3031, 0.6187], ["O", 0.3042, 0.9279, 0.5684], ["O", 0.3825, 0.7307, 0.8152], ["O", 0.6131, 0.6272, 0.4432], ["Al", 0.7068, 0.2823, 0.7258], ["O", 0.7515, 0.1326, 0.7368], ["O", 0.9315, 0.6098, 0.7581], ["Ta", 0.7892, 0.5274, 0.5895], ["Ta", 0.8917, 0.6265, 0.6943], ["O", 0.0144, 0.6996, 0.9529], ["O", 0.4526, 0.2808, 0.6301], ["O", 0.1635, 0.6541, 0.8028], ["O", 0.472, 0.0229, 0.8042], ["O", 0.1375, 0.8373, 0.7321], ["O", 0.4148, 0.4984, 0.8207], ["O", 0.9605, 0.7713, 0.6809], ["O", 0.6227, 0.4738, 0.6203], ["Al", 0.6627, 0.1607, 0.9285], ["Al", 0.0608, 0.8984, 0.6899], ["O", 0.4146, 0.504, 0.4657], ["O", 0.6716, 0.2582, 0.4684], ["Ta", 0.2453, 0.7514, 0.7636], ["Al", 0.7137, 0.9951, 0.6115], ["Al", 0.3226, 0.3378, 0.8205], ["O", 0.3002, 0.2354, 0.9046], ["O", 0.216, 0.4421, 0.8482], ["Al", 0.121, 0.6084, 0.9263], ["O", 0.15, 0.6904, 0.5932], ["Al", 0.5218, 0.634, 0.8119], ["Al", 0.3142, 0.3882, 0.6348], ["O", 0.5408, 0.2249, 0.9591], ["O", 0.5488, 0.1134, 0.8915], ["Ta", 0.4744, 0.9663, 0.5605], ["O", 0.7747, 0.4905, 0.8959], ["O", 0.7203, 0.6478, 0.5567], ["O", 0.8061, 0.439, 0.9747], ["O", 0.9467, 0.2825, 0.6402], ["Al", 0.5542, 0.3987, 0.8015], ["O", 0.9559, 0.5297, 0.576], ["O", 0.6442, 0.8978, 0.7186], ["O", 0.5639, 0.6624, 0.868], ["O", 0.2157, 0.5328, 0.9604], ["O", 0.4051, 0.8735, 0.8816], ["Al", 0.2709, 0.6023, 0.8407], ["Al", 0.1203, 0.535, 0.5792], ["O", 0.236, 0.0943, 0.7514], ["Ta", 0.7994, 0.7235, 0.7821], ["O", 0.0865, 0.3005, 0.7459], ["Al", 0.4986, 0.546, 0.6462], ["Al", 0.0701, 0.3633, 0.6584], ["O", 0.3817, 0.374, 0.9895], ["Al", 0.5618, 0.1319, 0.8352], ["O", 0.4835, 0.2745, 0.8288], ["O", 0.9364, 0.1431, 0.56], ["O", 0.2213, 0.308, 0.6779], ["O", 0.1263, 0.1344, 0.4389], ["Ta", 0.5555, 0.7544, 0.7245], ["Ta", 0.8896, 0.126, 0.8534], ["Al", 0.4868, 0.2755, 0.686], ["O", 0.4703, 0.7536, 0.9531], ["O", 0.2249, 0.197, 0.8266], ["O", 0.7547, 0.056, 0.5039], ["O", 0.7165, 0.157, 0.6073], ["O", 0.87, 0.8769, 0.9778], ["Al", 0.245, 0.8641, 0.9018], ["O", 0.9829, 0.9883, 0.477], ["Ta", 0.2378, 0.5048, 0.4787]]}, "structure_after_r2scan": {"lattice_angstrom": [[10.88, 0.0, 0.0], [0.0, 10.88, 0.0], [0.0, 0.0, 32.05]], "sites_fractional": [["Si", 0.0215, 0.0305, 0.4268], ["Si", 0.2184, 0.2414, 0.4198], ["Si", 0.978, 0.47, 0.4206], ["Si", 0.2715, 0.7645, 0.4231], ["Si", 0.467, 0.9756, 0.4207], ["Si", 0.7558, 0.2867, 0.4265], ["Si", 0.5054, 0.5331, 0.4244], ["Si", 0.7219, 0.7285, 0.4314], ["Si", 0.1121, 0.3705, 0.3751], ["Si", 0.3679, 0.1281, 0.3819], ["Si", 0.1198, 0.8764, 0.3858], ["Si", 0.3741, 0.632, 0.3777], ["Si", 0.6163, 0.3858, 0.3831], ["Si", 0.8647, 0.1292, 0.387], ["Si", 0.6228, 0.8707, 0.3844], ["Si", 0.8699, 0.6286, 0.3869], ["Si", 0.9887, 0.2399, 0.3377], ["Si", 0.2455, 0.9984, 0.34], ["Si", 0.9972, 0.7498, 0.342], ["Si", 0.2481, 0.4992, 0.3385], ["Si", 0.4993, 0.2511, 0.3405], ["Si", 0.7485, 0.9988, 0.3419], ["Si", 0.5039, 0.7525, 0.3377], ["Si", 0.7491, 0.5038, 0.3406], ["Si", 0.125, 0.125, 0.297], ["Si", 0.375, 0.375, 0.297], ["Si", 0.125, 0.625, 0.297], ["Si", 0.375, 0.875, 0.297], ["Si", 0.625, 0.125, 0.297], ["Si", 0.875, 0.375, 0.297], ["Si", 0.625, 0.625, 0.297], ["Si", 0.875, 0.875, 0.297], ["Si", 0.0, 0.0, 0.2546], ["Si", 0.25, 0.25, 0.2546], ["Si", 0.0, 0.5, 0.2546], ["Si", 0.25, 0.75, 0.2546], ["Si", 0.5, 0.0, 0.2546], ["Si", 0.75, 0.25, 0.2546], ["Si", 0.5, 0.5, 0.2546], ["Si", 0.75, 0.75, 0.2546], ["Si", 0.125, 0.375, 0.2122], ["Si", 0.375, 0.125, 0.2122], ["Si", 0.125, 0.875, 0.2122], ["Si", 0.375, 0.625, 0.2122], ["Si", 0.625, 0.375, 0.2122], ["Si", 0.875, 0.125, 0.2122], ["Si", 0.625, 0.875, 0.2122], ["Si", 0.875, 0.625, 0.2122], ["Si", 0.0, 0.25, 0.1697], ["Si", 0.25, 0.0, 0.1697], ["Si", 0.0, 0.75, 0.1697], ["Si", 0.25, 0.5, 0.1697], ["Si", 0.5, 0.25, 0.1697], ["Si", 0.75, 0.0, 0.1697], ["Si", 0.5, 0.75, 0.1697], ["Si", 0.75, 0.5, 0.1697], ["Si", 0.125, 0.125, 0.1273], ["Si", 0.375, 0.375, 0.1273], ["Si", 0.125, 0.625, 0.1273], ["Si", 0.375, 0.875, 0.1273], ["Si", 0.625, 0.125, 0.1273], ["Si", 0.875, 0.375, 0.1273], ["Si", 0.625, 0.625, 0.1273], ["Si", 0.875, 0.875, 0.1273], ["Si", 0.0075, 0.992, 0.0848], ["Si", 0.2566, 0.2431, 0.0853], ["Si", 0.0042, 0.4968, 0.0837], ["Si", 0.2504, 0.7496, 0.0829], ["Si", 0.4993, 0.0, 0.0828], ["Si", 0.7563, 0.245, 0.0848], ["Si", 0.5019, 0.4995, 0.0859], ["Si", 0.7501, 0.7504, 0.0853], ["Si", 0.1373, 0.3707, 0.043], ["Si", 0.3673, 0.1141, 0.0384], ["Si", 0.1293, 0.8742, 0.0376], ["Si", 0.3805, 0.6236, 0.042], ["Si", 0.6316, 0.3742, 0.0449], ["Si", 0.8901, 0.1233, 0.0425], ["Si", 0.6224, 0.8682, 0.0402], ["Si", 0.8787, 0.6294, 0.0434], ["Si", 0.0438, 0.2214, 0.0012], ["Si", 0.2272, 0.9993, 0.9839], ["Si", 0.9805, 0.7639, 0.9967], ["Si", 0.2789, 0.4789, 0.0005], ["Si", 0.4807, 0.2736, 0.0071], ["Si", 0.7752, 0.9798, 0.0056], ["Si", 0.5248, 0.7153, 0.9964], ["Si", 0.7367, 0.5194, 0.005], ["Al", 0.4032, 0.8831, 0.8258], ["O", 0.743, 0.6735, 0.7183], ["O", 0.2057, 0.0294, 0.8711], ["O", 0.2516, 0.3308, 0.4591], ["O", 0.529, 0.6884, 0.6694], ["Al", 0.2398, 0.2385, 0.7309], ["O", 0.0031, 0.4147, 0.8112], ["O", 0.0201, 0.2524, 0.8813], ["Al", 0.8569, 0.2137, 0.5987], ["O", 0.6895, 0.8221, 0.907], ["Al", 0.8022, 0.9069, 0.9272], ["O", 0.6348, 0.757, 0.7857], ["Al", 0.1709, 0.0517, 0.8138], ["O", 0.8668, 0.8684, 0.7597], ["O", 0.6693, 0.5119, 0.8084], ["O", 0.8315, 0.6885, 0.834], ["O", 0.6513, 0.2713, 0.6753], ["O", 0.2576, 0.9109, 0.8042], ["O", 0.0256, 0.8788, 0.55], ["O", 0.8713, 0.3777, 0.4396], ["Al", 0.6169, 0.1269, 0.4913], ["Ta", 0.8974, 0.387, 0.9211], ["Al", 0.5414, 0.7694, 0.9021], ["Al", 0.1025, 0.3954, 0.8533], ["O", 0.0122, 0.4764, 0.6904], ["O", 0.3644, 0.5156, 0.6235], ["O", 0.1336, 0.1212, 0.9774], ["O", 0.2099, 0.4886, 0.5329], ["O", 0.5534, 0.8269, 0.5252], ["O", 0.4118, 0.8657, 0.7416], ["O", 0.7291, 0.0324, 0.9575], ["O", 0.2763, 0.6108, 0.7341], ["O", 0.9861, 0.006, 0.6981], ["O", 0.3032, 0.36, 0.7616], ["O", 0.5063, 0.6161, 0.7494], ["Ta", 0.8956, 0.9947, 0.5257], ["O", 0.1706, 0.8949, 0.9502], ["O", 0.8293, 0.3725, 0.7422], ["Al", 0.1854, 0.1845, 0.8865], ["O", 0.2096, 0.7166, 0.8903], ["Ta", 0.1585, 0.834, 0.5808], ["O", 0.5238, 0.1059, 0.5375], ["O", 0.454, 0.4362, 0.696], ["O", 0.7885, 0.9393, 0.6531], ["O", 0.7317, 0.136, 0.8321], ["O", 0.8206, 0.5808, 0.6408], ["Al", 0.3904, 0.035, 0.7545], ["O", 0.8878, 0.993, 0.8911], ["O", 0.5909, 0.3025, 0.7513], ["O", 0.1458, 0.9055, 0.6326], ["O", 0.7571, 0.3364, 0.581], ["Al", 0.421, 0.1479, 0.9276], ["O", 0.5509, 0.9354, 0.6041], ["O", 0.4056, 0.157, 0.7173], ["O", 0.7763, 0.8915, 0.5623], ["O", 0.2395, 0.6779, 0.4635], ["O", 0.7954, 0.2327, 0.9079], ["Ta", 0.9864, 0.4159, 0.7537], ["O", 0.3488, 0.0145, 0.9462], ["O", 0.7683, 0.7764, 0.4776], ["O", 0.1558, 0.3976, 0.613], ["O", 0.0085, 0.0816, 0.8196], ["Al", 0.7055, 0.7732, 0.5278], ["O", 0.9852, 0.2979, 0.9627], ["O", 0.0717, 0.5057, 0.4585], ["O", 0.5245, 0.0371, 0.4613], ["O", 0.6341, 0.6143, 0.986], ["O", 0.3674, 0.8727, 0.4379], ["Ta", 0.8206, 0.9749, 0.7097], ["Al", 0.7244, 0.5834, 0.8555], ["Al", 0.3883, 0.4959, 0.743], ["O", 0.045, 0.4843, 0.8994], ["Al", 0.6224, 0.2906, 0.6201], ["O", 0.3053, 0.9035, 0.5584], ["O", 0.383, 0.7177, 0.8147], ["O", 0.6151, 0.6249, 0.4414], ["Al", 0.7236, 0.2679, 0.7234], ["O", 0.7814, 0.1237, 0.7313], ["O", 0.934, 0.6018, 0.7531], ["Ta", 0.7835, 0.5112, 0.5877], ["Ta", 0.896, 0.6187, 0.6904], ["O", 0.0088, 0.6918, 0.9537], ["O", 0.4538, 0.274, 0.6347], ["O", 0.1455, 0.6935, 0.8015], ["O", 0.4793, 0.0203, 0.8059], ["O", 0.1617, 0.8471, 0.7225], ["O", 0.4425, 0.4808, 0.8014], ["O", 0.9776, 0.7557, 0.6764], ["O", 0.6203, 0.4647, 0.6214], ["Al", 0.6662, 0.1596, 0.9304], ["Al", 0.0738, 0.8872, 0.6801], ["O", 0.4176, 0.5014, 0.4644], ["O", 0.6749, 0.2568, 0.4676], ["Ta", 0.2477, 0.7597, 0.7606], ["Al", 0.7085, 0.9746, 0.6081], ["Al", 0.3327, 0.36, 0.8179], ["O", 0.3061, 0.244, 0.913], ["O", 0.2409, 0.4844, 0.8443], ["Al", 0.1259, 0.6176, 0.9264], ["O", 0.1461, 0.6685, 0.5882], ["Al", 0.5306, 0.6284, 0.8066], ["Al", 0.3119, 0.3705, 0.6345], ["O", 0.541, 0.2146, 0.9614], ["O", 0.5517, 0.1141, 0.8927], ["Ta", 0.4749, 0.9492, 0.5533], ["O", 0.7938, 0.4697, 0.8833], ["O", 0.7199, 0.6301, 0.5531], ["O", 0.8076, 0.4571, 0.9647], ["O", 0.9443, 0.2652, 0.6399], ["Al", 0.5759, 0.3826, 0.7974], ["O", 0.9505, 0.504, 0.5738], ["O", 0.649, 0.9074, 0.7176], ["O", 0.5736, 0.6507, 0.8634], ["O", 0.224, 0.54, 0.959], ["O", 0.4184, 0.8681, 0.8798], ["Al", 0.2432, 0.6479, 0.8422], ["Al", 0.1156, 0.5121, 0.5765], ["O", 0.2425, 0.1063, 0.7666], ["Ta", 0.8076, 0.7201, 0.7781], ["O", 0.0775, 0.2819, 0.7383], ["Al", 0.4981, 0.5364, 0.65], ["Al", 0.0706, 0.3445, 0.6574], ["O", 0.3872, 0.3783, 0.9885], ["Al", 0.5656, 0.1311, 0.8373], ["O", 0.4902, 0.274, 0.8282], ["O", 0.9325, 0.1244, 0.5606], ["O", 0.2226, 0.2963, 0.6772], ["O", 0.1261, 0.1341, 0.4372], ["Ta", 0.5605, 0.7616, 0.7204], ["Ta", 0.8888, 0.1287, 0.8579], ["Al", 0.4939, 0.2752, 0.6927], ["O", 0.4721, 0.7505, 0.9507], ["O", 0.2086, 0.2589, 0.8365], ["O", 0.7542, 0.0515, 0.5024], ["O", 0.7116, 0.1376, 0.6084], ["O", 0.8699, 0.8731, 0.9788], ["Al", 0.2695, 0.8999, 0.9074], ["O", 0.9808, 0.9876, 0.4742], ["Ta", 0.2403, 0.5011, 0.4771]]}, "definitions": "The barrier for holes is the channel's valence edge less the insulator's, and that for electrons is the insulator's conduction edge less the channel's. By our own rule, the glass's valence edge passes over one filled level for every 20 anions, which in oxides usually puts it 0.2 to 0.7 eV under the highest, and with nitrogen can put it further. Its conduction edge passes over up to as many empty levels that are spread over fewer than ten atoms.", "run_times": ["r²SCAN and HSE06 on the channel's crystal in our DFT code (8 atoms): 26 s on 16 vCPUs (Intel Xeon).", "melt, quench and vibrations of the glass with PET-MAD, 6 runs (112 atoms): 2,034 to 2,178 s each on 4 vCPUs (AMD EPYC).", "r²SCAN relaxation of the glass in our DFT code, 6 runs (112 atoms): 104 to 454 s each on 16 vCPUs (AMD EPYC, Intel Xeon).", "levels of the glass in our DFT code, once with HSE06 and twice with dielectric-dependent PBE0, 6 runs (112 atoms): 170 to 621 s each on 16 vCPUs (AMD EPYC, Intel Xeon).", "melt and quench of the insulator on the channel with PET-MAD, 10 runs (227 atoms): 922 to 2,918 s each on 16 vCPUs (AMD EPYC).", "r²SCAN relaxation of the stack in our DFT code, 10 runs (227 atoms): 101 to 297 s each on 16 vCPUs (AMD EPYC, Intel Xeon)."]}